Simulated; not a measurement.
{"what": "The least recoil energy that knocks Cu off a surface, as in sputtering and in the ion step of plasma atomic layer etching", "surface": "bare Cu(111), then modified (added F: 4 in the cell, or 6.1 per nm²)", "kick": "It's given to the Cu atom, along the outward normal.", "series": "Other records change the material, its ending, the modifier, its coverage, the kicked atoms or the angle.", "method": "Born–Oppenheimer molecular dynamics in plane-wave PAW DFT, with r²SCAN in VASP, a cutoff of 400 eV and no dipole correction. It has a shifted 2×2 mesh, Gaussian smearing of 0.2 eV, whose free energy it follows, and the PAW files Cu and F.", "search": "The kicked atoms are given one common velocity, and the rest start still, at 0 K. Velocity Verlet moves them on VASP's forces, with no thermostat and a time step that keeps each move under about 0.1 Å. As bonds stretch, the electrons are solved again from spin-polarised starts, and a lower state is taken. A trial near the threshold then goes back to about where that state became the lower. The energy that it still gains is added to the outward motion of the kicked atoms and their ligands. A trial ends once the leading atom has turned back, or has come clear, with whatever it carries, by 2.5 Å more than the covalent radii's sum and at least 4 Å, or by 0.8 Å less once it's over the whole slab and pulled by under 0.2 eV/Å. One that does neither in 1.6 ps or 700 steps, or that nears the slab's next image, counts as not leaving. One that is clear counts as leaving if it has energy to spare. That is its kinetic energy along the normal, less the binding that remains and the numerical drift of the total energy, of which a hot molecule, or one with atoms that weren't kicked, is charged only its rise's share. The binding comes from the slab and the fragment calculated apart, each neutral and as it stands. Kicks are tried until one that takes it off and one that doesn't lie within 6%. That assumes that a stronger kick never does less, which can fail where the atom runs into others or can take them with it. Where that seemed likely, a weaker kick was tried too.", "limits": "This is one site and one direction, and counts only the first flight. What leaves is taken to be neutral, and the electrons stay in their lowest state that was found. Their total spin is free to change, which a real flight may be too quick for, and would then cost more. There are no vibrations, which would spread the threshold, and no spin–orbit coupling, which would lower it for a heavy open-shell atom. It isn't the ion energy at which sputtering begins, since an ion passes on only part of its energy, and that has to be turned outwards.", "check_against_measurements": "Three thresholds in r²SCAN were checked against electron-beam damage. A threshold's largest part is the energy to free an atom, which was checked by 24 elements' cohesive energies, without zero-point or spin–orbit terms. In r²SCAN those are a mean of 0.36 eV (6%) off, and the differences between elements 0.51 eV (25%), of which 94% have the right sign. The three thresholds meet the marks that were set beforehand, but those differences miss theirs, of 20%, so a comparison between elemental solids is rough. Cu's own cohesive energy is 3.86 eV, 10.7% over the measured one (Kittel, 2005). Its bonds to other elements weren't checked.", "slab": "Cu₆₀F₄, over 66 Å². The slab was cut from the bulk crystal, with 5 atomic layers. The lowest 2 are held at the bulk's places. The modified layer is the lowest, in r²SCAN+rVV10 in our DFT code, of those that learned potentials proposed after 9,162 trial structures. A plasma leaves a layer that is less ordered, and often thicker. Its lattice is r²SCAN+rVV10's, from our DFT code. Its free atoms were relaxed in r²SCAN in VASP, to a largest force of 0.04 eV/Å.", "threshold_in_r²SCAN": {"eV": 5.59, "between_eV": [5.44, 5.739], "found": "as the middle of those two kicks, to within 2.7%", "the_Cu_leaves_just_above_it_as": "Cu", "ratio_to_the_frozen_removal_energy": 1.24}, "the_kicked_atoms": {"about": "In r²SCAN, before the kick. Bonds are judged by distance, up to 1.25 times the covalent radii's sum, but none is counted between a compound's cations, and only one for an H on a non-metal. Bader's charges scatter by about 0.1 e between like atoms.", "kicked_mass_Da": 63.5, "depth_of_the_Cu_under_the_highest_atom_Å": 1.44, "bonds_to_the_rest_Å": {"Cu–Cu": [2.49, 2.5, 2.5, 2.5, 2.5, 2.52, 2.53, 2.56, 2.57], "Cu–F": [2.07]}, "in_the_way": "Going straight, a kicked Cu would pass 1.48 Å from F 62. They're 2.07 Å apart at rest, and their covalent radii sum to 1.89. So it probably has to squeeze past, and the threshold may not be a measure of its bonds alone.", "Bader_charges_e": {"the_kicked_Cu": 0.2, "mean_of_the_atoms_that_hold_it": {"Cu": 0.14, "F": -0.69}}}, "frozen_removal_energy": {"about": "The energy to take the kicked atoms far away with every atom frozen, theirs and the slab's, as single points on the r²SCAN structure. The slab and the free atoms are each neutral, and each the lowest that a few starting spins led to. The other methods start from r²SCAN's electronic states, and only rVV10 has long-range dispersion. Nothing relaxes, so it's more than a desorption energy.", "eV": {"r²SCAN": 4.51, "r²SCAN+rVV10": 4.79, "PBEsol": 4.75, "RPBE": 3.2}, "the_methods": "agree that it costs energy", "spread_eV": 1.6, "spread_%_of_r²SCAN's": 35.4, "moments_in_r²SCAN_μB": {"free Cu": 1, "the slab that is left": 0.0}}, "trials_in_r²SCAN": [{"kick_eV": 5.44, "outcome": "the Cu turned back", "after_fs": 231, "steps_calculated": 76, "highest_rise_Å": 4.14, "gained_by_changes_of_spin_state_eV": 0.01, "drift_of_the_total_energy_%_of_the_kick": 6.3}, {"kick_eV": 5.739, "outcome": "Cu leaves", "after_fs": 215, "steps_calculated": 72, "highest_rise_Å": 4.81, "binding_that_remains_eV": 0.1, "spare_eV": 0.01, "gained_by_changes_of_spin_state_eV": 0.01, "drift_of_the_total_energy_%_of_the_kick": 4.0}, {"kick_eV": 6.055, "outcome": "Cu leaves", "after_fs": 193, "steps_calculated": 76, "highest_rise_Å": 4.92, "binding_that_remains_eV": 0.14, "spare_eV": 0.42, "gained_by_changes_of_spin_state_eV": 0.01, "drift_of_the_total_energy_%_of_the_kick": 3.8}, {"kick_eV": 6.618, "outcome": "Cu leaves", "after_fs": 169, "steps_calculated": 60, "highest_rise_Å": 4.95, "binding_that_remains_eV": 0.22, "spare_eV": 0.95, "gained_by_changes_of_spin_state_eV": 0.12, "drift_of_the_total_energy_%_of_the_kick": 5.0}], "the_slowest_flight_that_left": {"about": "In r²SCAN, after the kick of 5.739 eV. The rise, the kinetic energy and the pull are along the normal, for the centre of mass of the kicked atoms with any ligands that hung on them, less any that have broken away. Their moment is that within the PAW spheres, which hold only part of it.", "columns": ["fs", "rise_Å", "kinetic_energy_eV", "the_cell's_potential_energy_eV", "pull_back_eV_per_Å", "moment_μB"], "rows": [[14.01, 0.57, 5.06, 0.65, 2.07, 0.0], [25.89, 1.01, 4.13, 0.97, 1.66, 0.0], [41.42, 1.54, 3.46, 1.79, 1.17, 0.0], [58.59, 2.07, 2.74, 2.91, 1.37, 0.0], [74.61, 2.5, 2.15, 3.53, 1.42, 0.0], [97.49, 3.04, 1.52, 3.94, 0.84, 0.16], [123.64, 3.56, 1.16, 4.18, 0.62, 0.18], [149.79, 4.02, 0.83, 4.51, 0.86, 0.16], [185.75, 4.5, 0.42, 4.93, 0.55, 0.22]], "hardest_pull_eV_per_Å": 2.35, "at_a_rise_of_Å": 0.75, "as_Cu_comes_clear": {"angle_from_the_normal_deg": 7, "kinetic_energy_of_its_sideways_motion_eV": 0.01, "kinetic_energy_of_the_slab_eV": 0.3, "largest_move_of_an_atom_of_the_slab_Å": 1.51}}, "least_energy_of_a_particle_that_could_give_the_kick": {"about": "By the kinematics of one elastic head-on collision, from the r²SCAN threshold. They hold only for one direct hit from behind the atom, as by an electron that has crossed a thin foil, and aren't thresholds for a plasma's ions.", "an_ion_eV": {"He": 25.1, "Ne": 7.64, "Ar": 5.9, "Kr": 5.7, "Xe": 6.36}, "an_electron_keV": 142.0}, "tests_of_the_method": {"The frozen removal energy in r²SCAN on a shifted 4×4 mesh": {"eV": 4.48, "difference_eV": -0.04, "difference_%": -0.8}}, "structure": {"about": "In Å, with atoms counted from 0.", "cell": [[8.721, 0.0, 0.0], [-4.36, 7.553, 0.0], [0.0, 0.0, 23.6]], "symbols": ["Cu", "Cu", "Cu", "Cu", "Cu", "Cu", "Cu", "Cu", "Cu", "Cu", "Cu", "Cu", "Cu", "Cu", "Cu", "Cu", "Cu", "Cu", "Cu", "Cu", "Cu", "Cu", "Cu", "Cu", "Cu", "Cu", "Cu", "Cu", "Cu", "Cu", "Cu", "Cu", "Cu", "Cu", "Cu", "Cu", "Cu", "Cu", "Cu", "Cu", "Cu", "Cu", "Cu", "Cu", "Cu", "Cu", "Cu", "Cu", "Cu", "Cu", "Cu", "Cu", "Cu", "Cu", "Cu", "Cu", "Cu", "Cu", "Cu", "Cu", "F", "F", "F", "F"], "positions": [[-1.454, 2.518, 2.0], [-1.454, 5.035, 2.0], [-3.634, 6.294, 2.0], [0.727, 1.259, 2.0], [0.727, 3.776, 2.0], [2.907, 0.0, 2.0], [2.907, 2.518, 2.0], [2.907, 5.035, 2.0], [0.727, 6.294, 2.0], [5.087, 1.259, 2.0], [5.087, 3.776, 2.0], [7.267, 0.0, 2.0], [-0.727, 1.259, 4.056], [-0.727, 3.776, 4.056], [-2.907, 5.035, 4.056], [1.454, 0.0, 4.056], [1.454, 2.518, 4.056], [-0.727, 6.294, 4.056], [3.634, 1.259, 4.056], [3.634, 3.776, 4.056], [1.454, 5.035, 4.056], [5.814, 0.0, 4.056], [5.814, 2.518, 4.056], [3.634, 6.294, 4.056], [0.0, -0.001, 6.189], [-0.004, 2.515, 6.14], [-2.181, 3.776, 6.189], [-2.184, 6.291, 6.14], [2.18, 1.254, 6.14], [-0.001, 5.03, 6.14], [4.36, -0.001, 6.189], [4.357, 2.514, 6.14], [2.18, 3.776, 6.189], [2.177, 6.291, 6.14], [6.54, 1.254, 6.14], [4.36, 5.03, 6.14], [-3.635, 6.28, 8.256], [0.729, 1.262, 8.258], [-1.455, 2.504, 8.256], [-1.452, 5.038, 8.258], [2.896, -0.008, 8.256], [0.715, 3.768, 8.256], [0.726, 6.28, 8.256], [5.089, 1.262, 8.258], [2.906, 2.504, 8.256], [2.909, 5.038, 8.258], [7.256, -0.008, 8.256], [5.076, 3.768, 8.256], [-2.925, 5.045, 10.311], [1.471, -0.01, 10.311], [-0.745, 1.269, 10.311], [-0.709, 3.766, 10.311], [-0.75, 6.254, 10.306], [1.43, 2.477, 10.306], [1.435, 5.045, 10.311], [5.832, -0.01, 10.311], [3.616, 1.269, 10.311], [3.652, 3.766, 10.311], [3.61, 6.254, 10.306], [5.791, 2.478, 10.306], [4.35, -0.017, 11.752], [-0.011, -0.017, 11.751], [-2.191, 3.759, 11.752], [2.169, 3.759, 11.752]], "held_atoms": [0, 1, 2, 3, 4, 5, 6, 7, 8, 9, 10, 11, 12, 13, 14, 15, 16, 17, 18, 19, 20, 21, 22, 23], "kicked_atoms": [48], "direction_of_the_kick": [0, 0, 1], "moves_of_over_0.2_Å_by_the_end_of_the_trial_at_5.739_eV": {"Cu 48": [-0.26, 0.48, 4.81], "F 61": [0.72, -1.31, -0.15], "F 62": [-0.09, 0.29, -0.54]}}, "run_times": ["r²SCAN relaxation in VASP (64 atoms): 2,427 s on 32 vCPUs (AMD EPYC).", "single point in VASP (r²SCAN), 7 runs (63 to 64 atoms): 531 to 1,894 s each on 32 vCPUs (AMD EPYC, Intel Xeon).", "single points of a free atom or molecule in VASP, in several spin states (r²SCAN) (1 atoms): 79 s on 16 vCPUs (AMD EPYC).", "a leg of a r²SCAN trajectory in VASP, 16 runs (64 atoms): 2,473 to 7,604 s each on 32 vCPUs (AMD EPYC, Intel Xeon).", "single points in VASP (r²SCAN, r²SCAN+rVV10, PBEsol, RPBE), 2 runs (63 to 64 atoms): 385 to 768 s each on 32 vCPUs (AMD EPYC).", "single points of a free atom or molecule in VASP, in several spin states (r²SCAN, r²SCAN+rVV10, PBEsol, RPBE) (1 atoms): 105 s on 16 vCPUs (AMD EPYC).", "r²SCAN single point in VASP, with Bader's charges by critic2 (64 atoms): 296 s on 32 vCPUs (Intel Xeon)."]}